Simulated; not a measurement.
{"title": "A matched pair for the selective deposition of Ru: Ru(EtCp)₂, with SiMe₃(NMe₂) as the inhibitor, on NH-covered TiN and on SiOCH", "precursor": "Ru(EtCp)₂ [bis(ethylcyclopentadienyl)ruthenium]", "inhibitor": "SiMe₃(NMe₂) [(dimethylamino)trimethylsilane]", "co-reactant": "H₂ [hydrogen]", "series": ["Selective deposition: Ru(EtCp)₂ [bis(ethylcyclopentadienyl)ruthenium], after SiMe₃(NMe₂) [(dimethylamino)trimethylsilane], on two surfaces. The first is each member in turn, and the second is methylated amorphous SiO₂ (a model of SiOCH), with 2.8 Si–CH₃ and 1.4 OH per nm²"], "method": "Plane-wave PAW DFT, on periodic slabs. Learned potentials quenched any glass and proposed the poses and paths, and r²SCAN+rVV10 refined the lowest, so it gives the structures, bond lengths and charges. The other functionals' energies are single points on those structures, with hybrids only where the slab has a gap. A lower pose or path may exist, and only a few sorts of first reaction were searched. On a layer those were up to three sorts at what is left of the surface, and one attack on the inhibitor.", "known_errors": "Such calculations failed our test of whether they predict a measured selectivity. A kinetic rule, which we fixed beforehand, turned their energies into a call of growth on one surface, on the other, or with no selectivity. It was right for 22 of 50 published cases (44%), where always saying “no selectivity” is right for 25. Of the 25 selective cases it got 6 and had 3 backwards, and it called 9 of the other 25 selective. Where all the functionals agreed it was right for 19 of 38. On 24 further cases it got 11, as does that same guess. This tests the slabs, the energies and that rule together, and says nothing of any one energy's accuracy. The simpler comparisons of rates that are given here weren't tested themselves, and neither they nor the methods' agreement should be read as a forecast of whether or where a film grows. Each surface is one small, ideal patch, which is taken to stay as it is. A rate is that of the most reactive site that was found, however scarce, so a face with few such sites can seem as reactive as one with many. Steps, grain boundaries, dirt, later reactions, the precursor's decomposition in the gas and the growth of nuclei are left out, so a ratio of first steps' rates isn't a film's selectivity. This method's transition states missed our check against measurements: r²SCAN+rVV10 put 18 of 19, mostly of small molecules on silicon and metals, lower against the gas than experiments do, and was off by 0.38 eV on average (76% of their mean size, or 3.7 decades in a rate at 250 °C), and rev-vdW-DF2 by 0.30 eV (59%). A second check judged r²SCAN+rVV10's mean errors by pass marks that we fixed beforehand. Its measurements are mostly of small molecules, and its desorptions mostly of weakly bound ones, near 200 K. The 55 free-energy barriers to desorption from metals were 22% off, mostly too high, which passes, but is no better than guessing one value for all (rev-vdW-DF2 was 30% off, mostly too low, and misses). Without Au and Ag r²SCAN+rVV10's error is 32%, which would miss. The 31 on bare oxides and graphite were 18% off, which passes (rev-vdW-DF2 was 29% off, and misses). The 20 prefactors of desorption were 1.5 decades off, mostly too high, which only just passes, but is no better than guessing one value for all. The 16 free-energy barriers to a first reaction on metals were 26% off, mostly too low, which misses (rev-vdW-DF2 was 26% off, mostly too low, and misses). The 14 free-energy barriers to a layer's decomposition on metals were 51% off, mostly too high, which misses, and is no better than guessing one value for all (rev-vdW-DF2 was 50% off, and misses). The worst was four times too high, in a perfect layer that left its fragments no free site, and 3 more layers gave no value. The 10 chances that a precursor reacts at a collision were 4.2 decades off, too high in 8, which misses, and is no better than guessing one value for all (rev-vdW-DF2 was 4.0 decades off, too high in 8, and misses). About half of those references are our estimates from the dose that saturates a face, whereas the calculation is for its best site. The 12 chances that H₂ or CH₄ reacts at a collision with a metal were 1.6 decades off, too high in 12, which passes (rev-vdW-DF2 was 1.0 decades off, too high in 10, and passes). The 43 full layers' densities were 27% off, which misses. On metals the outcome was right for 42 of 43 molecules that react on heating, and 18 of 27 that leave whole, which misses. Another 5 of its slowest cases hadn't ended. No rate was checked for a precursor of Mo, Ru or Hf, on a native oxide, or for any precursor on a layer. The SiOCH slab may not be in its lowest form. ", "definitions": "Energies are electronic ones, in eV, with no zero-point term. A binding energy, a top and a reaction energy count from the surface and the molecule apart, and are negative where they lie lower. A reaction's top is its highest saddle, or what stands in for one, and its products may lie higher still. Its barrier is that top above the whole molecule's bound state, as it's given. No barrier was searched between that state and the gas or a path's start, so the desorption barrier is taken as the binding's size. A reaction's values are those of the site where its path was followed, and its product may lie lower at another. A table of the fastest reaction's rates takes each method's own fastest at each temperature. But on a layer each reaction's way in from the gas was followed too, and gives the top where it's the harder step. A layer's loss counts from the intact layer, with any co-reactant apart. It's that of one of the better-held molecules, so a weaker one may go sooner, and the last ones later. A method that has no value for it is given r²SCAN+rVV10's in the fates. Those and the uptakes are a freshly dosed layer's, before any co-reactant. A star marks what is bound to the surface, and ·H a molecule or ligand that has taken up a hydrogen.", "rates": {"about": "Rates are by transition-state theory, from each named method's energies on r²SCAN+rVV10's structures, with a value for each temperature. The spread is the range of the methods' logarithms. rev-vdW-DF2 and optB88-vdW are close kin, so their agreement shows little. Gases are ideal, with their translation, rigid rotation, symmetry number and spin. Calculated vibrations are r²SCAN+rVV10's harmonic ones, of the whole molecule and of the surface's light atoms that it engages. A small imaginary one counts as real, and any under 50 cm⁻¹ is raised to that. Estimated vibrations come from a rule of ours, which turns a gas's rigid motions into soft vibrations and is fitted to calculated ones, so their prefactors are only typical ones. On 919 calculated states, most of them outside that fit, it misses the free energy's thermal part by 12% on average (about 13-fold in a rate at 280 °C), and by far more with bulky ligands, so it's shifted to match a like calculated state where there is one. For a bulky precursor that is bonded or reacting on an insulator's layer, that shift instead comes from fits of ours to how tightly its structure is held, made on about 4,000 calculated states. With each face left out in turn, they miss those states' thermal part by 5% on average (about threefold in a rate at 250 °C). They're less sure in the most crowded states, and at a top that is no saddle. Every site is taken to cover 0.2 nm², to match the calculated one, to ignore its neighbours and to trap each molecule that strikes it while it's empty. Desorption follows from that by detailed balance. “At once” marks a constant over kT/h, about 10¹³ s⁻¹, where this theory fails and no spread is given. A reaction's rate is how fast an unreacted site is converted for good, if that were its only reaction. A product can fall back until its by-product leaves, or until a further step uses it up, which is assumed to take a second. Only the time that a site spends unreacted is counted, so a rate can exceed that step's. A layer's group that leaves as a molecule counts as lost only once it's in the gas. The rate includes the wait for a molecule, so it can't exceed the collisions, and methods that all reach that limit may still differ on the barrier. Tunnelling, other conformers and a weakly bound molecule's free gliding are left out, so the spread isn't the whole error. These are single steps on an ideal face, and not rates of growth.", "celsius": [150, 250, 350], "pressures_Pa": {"precursor": 10, "inhibitor": 100, "co-reactant": 100}}, "surfaces": {"NH-covered TiN": {"is": "TiN(111), with a full layer of NH in the places of the next N", "note": "The full, ordered layer is an idealised ending.", "work_function_eV": {"r²SCAN+rVV10": 2.49}}, "SiOCH": {"is": "methylated amorphous SiO₂ (a model of SiOCH), with 2.8 Si–CH₃ and 1.4 OH per nm²", "note": "This is one patch of 1.5 nm² of one glass, whose sites differ from each other and from other patches'. It has strained small rings, and hollows about 5 Å deep. Its methyls are all on top, where a real low-k film also has them inside, and often pores.", "slab's_band_edges_from_the_vacuum_eV": {"r²SCAN+rVV10": {"highest_filled": -7.73, "lowest_empty": -1.43}, "HSE06-D3(BJ)": {"highest_filled": -8.57, "lowest_empty": -1.24}}}}, "precursor_on_the_clean_surfaces": {"NH-covered TiN": {"cell": "0.93 nm², 120 atoms before the gas, 3×3 k-points and 540 eV", "whole_molecule": {"held_by": "no bond or hydrogen bond, going by distances", "shortest_distances_Å": {"its H to the face's H": 1.94}, "bader_charge_of_the_bound_molecule_e": -0.02, "binding_energy_eV": {"r²SCAN+rVV10": -1.01, "rev-vdW-DF2": -0.88, "optB88-vdW": -1.19, "spread": "0.31 eV (31%)"}, "vibrations": "calculated", "desorption": {"log10_prefactor_per_second_at_250_C": 17.5, "log10_rate_constant_per_second": {"r²SCAN+rVV10": [6.6, 8.7, 10.1], "rev-vdW-DF2": [8.2, 10.0, 11.2], "optB88-vdW": [4.5, 7.0, 8.7], "spread": [3.7, 3.0, 2.5]}}}, "fastest_reaction_by_r²SCAN+rVV10_at_250_C": {"equation": "N–H* + Ru(EtCp)₂ → N–Ru(EtCp)* + EtCpH", "doubts": ["Some of these results are doubtful; see the notes after them."], "sort": "exchange of its EtCp with the face's N–H", "lengths_at_its_top_Å": {"N–H, parting": 1.56, "H–C, forming": 2.64, "Ru–N, forming": 2.35}, "barrier_eV": {"r²SCAN+rVV10": 3.22, "rev-vdW-DF2": 3.13, "optB88-vdW": 3.06, "spread": "0.16 eV (5%)"}, "top_eV": {"r²SCAN+rVV10": 2.21, "rev-vdW-DF2": 2.25, "optB88-vdW": 1.87, "spread": "0.38 eV (17%)"}, "reaction_energy_with_the_by_product_in_the_gas_eV": {"r²SCAN+rVV10": 0.76, "rev-vdW-DF2": 0.7, "optB88-vdW": 0.55, "spread": "0.21 eV (28%)"}, "desorption_barrier_of_the_by_product_eV": "The products lie under 0.1 eV higher apart than where the path ended, which may be a strained state.", "vibrations": "calculated", "log10_prefactor_per_second_at_250_C": 13.8, "notes_on_the_results": {"doubts": ["On its path the molecule comes near its periodic image, so the values include that contact."]}}, "log10_rate_of_the_fastest_reaction_per_site_per_second": {"r²SCAN+rVV10": [-25.4, -20.5, -17.2], "rev-vdW-DF2": [-25.9, -20.9, -17.5], "optB88-vdW": [-21.5, -17.2, -14.4], "spread": [4.4, 3.7, 3.1]}}, "SiOCH": {"cell": "1.45 nm², 109 atoms before the gas, 1×1 k-points and 540 eV", "whole_molecule": {"held_by": "no bond or hydrogen bond, going by distances", "shortest_distances_Å": {"its C to the face's H": 2.1}, "bader_charge_of_the_bound_molecule_e": 0.03, "binding_energy_eV": {"r²SCAN+rVV10": -0.84, "rev-vdW-DF2": -0.77, "optB88-vdW": -1.1, "HSE06-D3(BJ)": -0.97, "ωB97M-V": -0.9, "spread": "0.33 eV (39%)"}, "vibrations": "calculated", "desorption": {"log10_prefactor_per_second_at_250_C": 17.3, "log10_rate_constant_per_second": {"r²SCAN+rVV10": [8.6, 10.3, 11.4], "rev-vdW-DF2": [9.3, 10.9, 11.9], "optB88-vdW": [5.5, 7.8, 9.3], "HSE06-D3(BJ)": [7.0, 9.0, 10.3], "ωB97M-V": [7.8, 9.6, 10.8], "spread": [3.8, 3.1, 2.6]}}}, "fastest_reaction_by_r²SCAN+rVV10_at_250_C": {"equation": "O–H* + Ru(EtCp)₂ → O–Ru(EtCp)* + EtCpH", "doubts": ["Some of these results are doubtful; see the notes after them."], "sort": "exchange of its EtCp with the face's O–H", "lengths_at_its_top_Å": {"O–H, parting": 1.24, "H–C, forming": 1.35, "Ru–O, forming": 2.17}, "barrier_eV": {"r²SCAN+rVV10": 2.02, "rev-vdW-DF2": 1.98, "optB88-vdW": 1.91, "HSE06-D3(BJ)": 2.21, "ωB97M-V": 2.35, "spread": "0.44 eV (22%)"}, "top_eV": {"r²SCAN+rVV10": 1.18, "rev-vdW-DF2": 1.2, "optB88-vdW": 0.81, "HSE06-D3(BJ)": 1.24, "ωB97M-V": 1.44, "spread": "0.63 eV (53%)"}, "reaction_energy_with_the_by_product_in_the_gas_eV": {"r²SCAN+rVV10": 1.98, "rev-vdW-DF2": 1.89, "optB88-vdW": 1.57, "HSE06-D3(BJ)": 1.96, "ωB97M-V": 2.02, "spread": "0.45 eV (23%)"}, "desorption_barrier_of_the_by_product_eV": {"r²SCAN+rVV10": 1.73, "rev-vdW-DF2": 1.62, "optB88-vdW": 1.71, "HSE06-D3(BJ)": 1.57, "ωB97M-V": 1.57, "spread": "0.16 eV (9%)"}, "vibrations": "calculated", "log10_prefactor_per_second_at_250_C": 12.2, "notes_on_the_results": {"doubts": ["A stretch of its way has no located saddle, and a higher one may lie there."]}}, "log10_rate_of_the_fastest_reaction_per_site_per_second": {"r²SCAN+rVV10": [-18.6, -14.5, -11.5], "rev-vdW-DF2": [-17.8, -13.6, -10.9], "optB88-vdW": [-13.9, -10.6, -8.3], "HSE06-D3(BJ)": [-18.7, -14.3, -11.4], "ωB97M-V": [-19.5, -15.1, -12.5], "spread": [5.6, 4.5, 4.2]}}}, "inhibitor_on_the_clean_surfaces": {"NH-covered TiN": {"cell": "0.93 nm², 120 atoms before the gas, 3×3 k-points and 540 eV", "whole_molecule": {"held_by": "1 hydrogen bond between its N and the face's H", "shortest_distances_Å": {"its N to the face's H": 2.19}, "bader_charge_of_the_bound_molecule_e": 0.01, "binding_energy_eV": {"r²SCAN+rVV10": -0.66, "rev-vdW-DF2": -0.58, "optB88-vdW": -0.78, "spread": "0.20 eV (30%)"}, "vibrations": "calculated", "desorption": {"log10_prefactor_per_second_at_250_C": 17.6, "log10_rate_constant_per_second": {"r²SCAN+rVV10": [11.0, 12.3, 13.1], "rev-vdW-DF2": [11.9, 13.0, "at once"], "optB88-vdW": [9.6, 11.1, 12.1], "spread": [2.3, 1.9, null]}}}, "fastest_reaction_by_r²SCAN+rVV10_at_250_C": {"equation": "N–H* + SiMe₃(NMe₂) → N–SiMe₃* + HNMe₂", "sort": "exchange of its NMe₂ with the face's N–H", "lengths_at_its_top_Å": {"N–H, parting": 2.29, "H–N, forming": 1.04, "Si–N, forming": 2.26}, "barrier_eV": {"r²SCAN+rVV10": 2.52, "rev-vdW-DF2": 2.47, "optB88-vdW": 2.52, "spread": "0.05 eV (2%)"}, "top_eV": {"r²SCAN+rVV10": 1.86, "rev-vdW-DF2": 1.89, "optB88-vdW": 1.74, "spread": "0.15 eV (8%)"}, "reaction_energy_with_the_by_product_in_the_gas_eV": {"r²SCAN+rVV10": -0.36, "rev-vdW-DF2": -0.27, "optB88-vdW": -0.37, "spread": "0.10 eV (28%)"}, "desorption_barrier_of_the_by_product_eV": {"r²SCAN+rVV10": 0.47, "rev-vdW-DF2": 0.42, "optB88-vdW": 0.54, "spread": "0.12 eV (26%)"}, "vibrations": "calculated", "log10_prefactor_per_second_at_250_C": 9.2}, "log10_rate_of_the_fastest_reaction_per_site_per_second": {"r²SCAN+rVV10": [-27.4, -22.8, -19.7], "rev-vdW-DF2": [-27.8, -23.1, -19.9], "optB88-vdW": [-26.0, -21.7, -18.7], "spread": [1.8, 1.4, 1.2]}}, "SiOCH": {"cell": "1.45 nm², 109 atoms before the gas, 1×1 k-points and 540 eV", "whole_molecule": {"held_by": "1 hydrogen bond between its N and the face's H", "shortest_distances_Å": {"its N to the face's H": 1.68}, "bader_charge_of_the_bound_molecule_e": 0.08, "binding_energy_eV": {"r²SCAN+rVV10": -0.84, "rev-vdW-DF2": -0.79, "optB88-vdW": -0.98, "HSE06-D3(BJ)": -0.88, "ωB97M-V": -0.82, "spread": "0.19 eV (23%)"}, "vibrations": "calculated", "desorption": {"log10_prefactor_per_second_at_250_C": 18.2, "log10_rate_constant_per_second": {"r²SCAN+rVV10": [9.3, 11.0, 12.2], "rev-vdW-DF2": [9.9, 11.5, 12.6], "optB88-vdW": [7.6, 9.7, 11.0], "HSE06-D3(BJ)": [8.8, 10.6, 11.8], "ωB97M-V": [9.5, 11.2, 12.3], "spread": [2.3, 1.8, 1.6]}}}, "fastest_reaction_by_r²SCAN+rVV10_at_250_C": {"equation": "O–H* + SiMe₃(NMe₂) → O–SiMe₃* + HNMe₂", "sort": "exchange of its NMe₂ with the face's O–H", "lengths_at_its_top_Å": {"O–H, parting": 1.65, "H–N, forming": 1.05, "Si–O, forming": 2.31}, "barrier_eV": {"r²SCAN+rVV10": 0.56, "rev-vdW-DF2": 0.52, "optB88-vdW": 0.49, "HSE06-D3(BJ)": 0.58, "ωB97M-V": 0.5, "spread": "0.09 eV (16%)"}, "top_eV": {"r²SCAN+rVV10": -0.28, "rev-vdW-DF2": -0.27, "optB88-vdW": -0.49, "HSE06-D3(BJ)": -0.3, "ωB97M-V": -0.32, "spread": "0.22 eV (79%)"}, "reaction_energy_with_the_by_product_in_the_gas_eV": {"r²SCAN+rVV10": -1.0, "rev-vdW-DF2": -0.93, "optB88-vdW": -1.06, "HSE06-D3(BJ)": -1.07, "ωB97M-V": -1.02, "spread": "0.14 eV (14%)"}, "desorption_barrier_of_the_by_product_eV": {"r²SCAN+rVV10": 0.41, "rev-vdW-DF2": 0.4, "optB88-vdW": 0.57, "HSE06-D3(BJ)": 0.46, "ωB97M-V": 0.45, "spread": "0.17 eV (41%)"}, "vibrations": "calculated", "log10_prefactor_per_second_at_250_C": 11.9}, "log10_rate_of_the_fastest_reaction_per_site_per_second": {"r²SCAN+rVV10": [0.6, 0.3, 0.0], "rev-vdW-DF2": [0.5, 0.2, 0.0], "optB88-vdW": [3.0, 2.2, 1.7], "HSE06-D3(BJ)": [0.8, 0.4, 0.2], "ωB97M-V": [1.1, 0.6, 0.4], "spread": [2.5, 2.0, 1.7]}}}, "inhibitor_layers": {"NH-covered TiN": {"no_layer": "No layer was built, since by r²SCAN+rVV10 the whole molecule leaves within a second even at 100 °C, and no reaction that was found would leave a lasting product within an hour at 1 kPa and up to 400 °C."}, "SiOCH": {"form": "a layer of SiC₃H₉ from SiMe₃(NMe₂), held by Si–O bonds, in place of some of the face's H (SiMe₃(NMe₂) + H* → SiC₃H₉* + C₂H₇N)", "doubts": ["Some of these results are doubtful; see the notes after them."], "molecules_in_the_cell": 1, "molecules_per_nm2": 0.7, "height_Å": 3.1, "bonds_to_the_face": {"Si–O": {"for_each_molecule": 1.0, "mean_Å": 1.65}}, "share_of_the_face_hidden_from_above": 0.2, "widest_opening_from_above_Å": 10.4, "face's_protons_left_in_the_cell": {"O–H": 1}, "energy_of_adding_the_first_eV": {"r²SCAN+rVV10": -1.0, "rev-vdW-DF2": -0.94, "optB88-vdW": -1.09, "HSE06-D3(BJ)": -1.1, "ωB97M-V": -1.03, "spread": "0.16 eV (16%)"}, "loss_by_H₂": {"equation": "C₃H₉Si* + H₂ → C₃H₁₀Si + H*", "top_eV": {"r²SCAN+rVV10": 2.55, "rev-vdW-DF2": 2.48, "optB88-vdW": 2.53, "HSE06-D3(BJ)": 2.57, "ωB97M-V": 2.67, "spread": "0.19 eV (7%)"}, "reaction_energy_with_the_by_product_in_the_gas_eV": {"r²SCAN+rVV10": 1.37, "rev-vdW-DF2": 1.31, "optB88-vdW": 1.5, "HSE06-D3(BJ)": 1.38, "ωB97M-V": 1.38, "spread": "0.19 eV (14%)"}, "vibrations": "calculated", "log10_rate_per_molecule_per_second": {"r²SCAN+rVV10": [-27.3, -21.4, -17.4], "rev-vdW-DF2": [-26.5, -20.7, -16.8], "optB88-vdW": [-27.1, -21.2, -17.2], "HSE06-D3(BJ)": [-27.5, -21.5, -17.5], "ωB97M-V": [-28.8, -22.6, -18.4], "spread": [2.3, 1.9, 1.6]}}, "notes_on_the_results": {"doubts": ["The layer that we call full hides 20% of the face, not counting the face's own groups, and has an opening 10.4 Å wide. One more molecule can be added, and only our criterion on its energy stops the layer there."]}}}, "precursor_on_a_full_layer": {"SiOCH": {"cell": "1.45 nm², with 121 atoms in the slab and its layer, 1×1 k-points and a cutoff of 540 eV", "whole_molecule": {"held_by": "no bond or hydrogen bond, going by distances", "shortest_distances_Å": {"its C to the face's H": 2.61}, "height_of_its_Ru_above_the_undisturbed_layer's_highest_heavy_atom_Å": 0.3, "bader_charge_of_the_bound_molecule_e": 0.01, "binding_energy_eV": {"r²SCAN+rVV10": -0.72, "rev-vdW-DF2": -0.67, "optB88-vdW": -0.98, "HSE06-D3(BJ)": -0.82, "ωB97M-V": -0.82, "spread": "0.31 eV (43%)"}, "vibrations": "estimated", "desorption": {"log10_prefactor_per_second_at_250_C": 18.2, "log10_rate_constant_per_second": {"r²SCAN+rVV10": [10.9, 12.4, "at once"], "rev-vdW-DF2": [11.6, 12.9, "at once"], "optB88-vdW": [7.9, 9.9, 11.2], "HSE06-D3(BJ)": [9.7, 11.4, 12.5], "ωB97M-V": [9.7, 11.4, 12.5], "spread": [3.7, 3.0, null]}}}, "fastest_reaction_by_r²SCAN+rVV10_at_250_C": {"equation": "O–H* + Ru(EtCp)₂ → O–Ru(EtCp)* + EtCpH", "sort": "exchange of its EtCp with the face's O–H", "lengths_at_its_top_Å": {"O–H, parting": 1.26, "H–C, forming": 1.35, "Ru–O, forming": 2.14}, "barrier_eV": {"r²SCAN+rVV10": 2.51, "rev-vdW-DF2": 2.48, "optB88-vdW": 2.36, "HSE06-D3(BJ)": 2.73, "ωB97M-V": 2.84, "spread": "0.48 eV (19%)"}, "top_eV": {"r²SCAN+rVV10": 1.79, "rev-vdW-DF2": 1.81, "optB88-vdW": 1.38, "HSE06-D3(BJ)": 1.9, "ωB97M-V": 2.01, "spread": "0.63 eV (35%)"}, "reaction_energy_with_the_by_product_in_the_gas_eV": {"r²SCAN+rVV10": 2.46, "rev-vdW-DF2": 2.47, "optB88-vdW": 2.09, "HSE06-D3(BJ)": 2.47, "ωB97M-V": 2.47, "spread": "0.38 eV (15%)"}, "desorption_barrier_of_the_by_product_eV": {"r²SCAN+rVV10": 1.43, "rev-vdW-DF2": 1.43, "optB88-vdW": 1.5, "HSE06-D3(BJ)": 1.28, "ωB97M-V": 1.28, "spread": "0.22 eV (15%)"}, "vibrations": "estimated", "log10_prefactor_per_second_at_250_C": 12.8}, "log10_rate_of_the_fastest_reaction_per_site_per_second": {"r²SCAN+rVV10": [-24.7, -19.2, -15.8], "rev-vdW-DF2": [-24.7, -19.3, -16.0], "optB88-vdW": [-20.2, -15.6, -12.7], "HSE06-D3(BJ)": [-24.8, -19.7, -16.6], "ωB97M-V": [-25.2, -20.5, -17.4], "spread": [5.0, 4.9, 4.7]}}}, "precursor_on_a_layer_with_one_molecule_missing": {"SiOCH": "The cell holds one molecule, so this is the clean surface."}, "comparison": {"about": "These are calculated steps on ideal slabs, and no forecast of whether or where a film grows, even where the methods agree. A rule that we built on such steps called 22 of 50 published cases of selective deposition rightly (44%), where always saying “no selectivity” gets 25. What follows comes from the same states as the rates above. The precursor's uptake is how often an empty site gains it for at least a second. Where the bound molecule stays that long, every collision is assumed to count, less any that a calculated saddle before that state turns back. Otherwise it's the collisions times the chance of its likeliest reaction that leaves its central atom there. It has a range where a product can fall back or carry that atom off, or where the whole molecule, if it ignored its neighbours, would fill most sites but leaves within a second, as the further step that uses that state up takes a second or no time. Where r²SCAN+rVV10 has a by-product leave within that second, its calculated exit is the further step, and gives no range. By our own criterion the inhibitor stays where a lone molecule takes the layer's form within 100 s at 100 Pa, and then can't return to the gas within a second. A form that loses an H to a metal, or an acidic one to a bare metallic nitride's N or a metal's adsorbed O (whose hop to the metal is assumed), stays instead unless it's over 0.2 eV uphill in free energy, with that H adsorbed or gone as H₂ at 0.1 Pa, and always where we lack the H's energy. The layer is then taken to be complete, unless heat removes one of its molecules, or takes one over the top of a scission on a metal (other than a β hydrogen's), within a second, which may only thin it, and the precursor then has no rate. Nor has it where a form that wouldn't last crosses such a top, or loses one of two fragments other than H, sooner than it returns to the gas. Otherwise, where no form stays the surface is taken to be clean, though a few molecules may still break there, and where only another form does, whose layer wasn't calculated, the precursor has no rate. A layer is full by our own cut-off on what a further molecule gains, and a missing molecule's site is as it was before the inhibitor came. Further bonds, cross-links and reactions of a molecule's leftover ligands are left out, and only a few sorts of loss were searched. A form that has given off a by-product is assumed not to return, though on a hydroxylated oxide it might, by taking a neighbouring OH's proton.", "the_inhibitor's_fate": {"NH-covered TiN": {"r²SCAN+rVV10": ["reacts too slowly to stay", "reacts too slowly to stay", "reacts too slowly to stay"], "rev-vdW-DF2": ["reacts too slowly to stay", "reacts too slowly to stay", "reacts too slowly to stay"], "optB88-vdW": ["reacts too slowly to stay", "reacts too slowly to stay", "reacts too slowly to stay"]}, "SiOCH": {"note": "These leave out its decomposition, which has no calculated rate.", "r²SCAN+rVV10": ["stays", "stays", "stays"], "rev-vdW-DF2": ["stays", "stays", "stays"], "optB88-vdW": ["stays", "stays", "stays"], "HSE06-D3(BJ)": ["stays", "stays", "stays"], "ωB97M-V": ["stays", "stays", "stays"]}}, "log10_of_the_precursor's_uptake_on_NH-covered TiN_over_that_on_SiOCH": {"without the inhibitor": {"r²SCAN+rVV10": ["-10.7 to -6.8", -6.0, -5.7], "rev-vdW-DF2": ["-11.0 to -8.1", -7.3, -6.6], "optB88-vdW": ["-11.1 to -7.4", -6.6, -6.2], "spread": [1.3, 1.3, 0.9]}}, "at_250_C": {"the inhibitor": "By r²SCAN+rVV10, on NH-covered TiN the inhibitor reacts too slowly to stay, and on SiOCH it stays. On SiOCH one more molecule would still lower the free energy, by about 0.4 eV, so a real layer may be denser, and may block better. On SiOCH the layer that we call full hides only 20% of the face, not counting any groups of the face's own. On SiOCH no rate is given for the layer's loss by heat.", "without the inhibitor": "By r²SCAN+rVV10, on NH-covered TiN the precursor is taken up by reacting (N–H* + Ru(EtCp)₂ → N–Ru(EtCp)* + EtCpH), at under 10^-10 s⁻¹. On NH-covered TiN that reaction may have an easier way than the one that is given, so the rate may be too low. On SiOCH the precursor is taken up by reacting (O–H* + Ru(EtCp)₂ → O–Ru(EtCp)* + EtCpH), at under 10^-10 s⁻¹. On SiOCH part of that reaction's way has no calculated top, so the rate may be too high. Its calculated uptake is at least tenfold faster on SiOCH by all 3 methods. It's under 10^-4 s⁻¹ on both by all 3 methods."}}, "run_times": {"about": "Measured hours of all the calculations that this pair draws on, most of which other records share. A card is a GPU.", "programs": ["dft", "dft", "PET-MAD-S 1.6.0", "simple-dftd3 1.7"], "r²SCAN+rVV10": {"core_hours": 1207.44, "card_hours": 0.04}, "rev-vdW-DF2": {"core_hours": 52.27}, "optB88-vdW": {"core_hours": 82.46}, "HSE06-D3(BJ)": {"core_hours": 0.42, "card_hours": 0.15}, "ωB97M-V": {"core_hours": 1.03, "card_hours": 0.32}, "searches, and other runs": {"core_hours": 289.38, "card_hours": 0.11}}}